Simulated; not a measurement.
{"reaction": "[Cd(C₃H₂O₄)(H₂O)₆] ⇌ [Cd(C₃H₂O₄)(OH)(H₂O)₄]⁻ + H₂O + H⁺", "what": "Loss of a proton from Cd(II) with 1 × malonate, at a net charge of 0", "ligand": {"name": "malonate", "as_a_neutral_molecule": "C₃H₄O₄", "SMILES_without_its_movable_protons,_and_with_its_donors_numbered": "[O-:1]C(=[O:2])CC([O-:3])=[O:4]"}, "about": "An equilibrium in water at 25 °C and infinite dilution, of the sort that decides what wet etches, cleans and polishes dissolve and keep in solution. A complex here has one central atom, and is given in its lowest form found, with whatever number of bound waters that has. Ions and ligands are crossed to fill series, so many of these species would really precipitate, polymerise or react further, or form too slowly to be seen, and none of that is considered.", "series": ["Loss of a proton from M(II) with 1 × malonate, at a net charge of 0", "Loss of a proton from Cd(II) with 1 × L, at a net charge of 0", "Loss of a proton from Cd(II) with n × malonate, at a net charge of +2 − 2n", "Loss of a proton from Cd(II) with 1 × malonate, at a net charge of q"], "method": {"solvent": "There are two models of the water, both inside a continuum. The fuller one gives each solute 12 explicit outer waters, beyond any that are bound to its centre. The other has no outer waters. The continuum has no hydrogen bonds, and hydrates small or highly charged ions too weakly, so without outer waters a reaction that neutralises charge is often too favourable by many powers of ten.", "structures": "The learned potential OrbMol-v2, with a cheap continuum and corrections from DFT, searched the number of bound waters, the donors, the protons' places, the shape and the conformation. The lowest forms were then relaxed in B3LYP-D4 by PySCF, in C-PCM water with SMD's radii, with def2-SVP on H to F, def2-TZVP on heavier atoms (less the main groups' f functions), and diffuse functions on N, chalcogens and halogens. They were ranked by their free energy in ωB97M-V, the main method, less 8 kJ/mol for each bound water, which is our estimate of its gain from outer waters. The lowest was given outer waters, as were any close second and any likely form with one or two more bound waters, which may last only among outer ones. The lowest of those was then taken, by that method and the potential's vibrations, or by DFT's own where those were in doubt. It's used in every method. The model with no outer waters uses the form from which that cluster was begun, which needn't be its own lowest. Except under its clusters, a species is described below as it is with no outer waters.", "outer_waters": "The learned potential searched about 250 arrangements of the outer waters on that form, and B3LYP-D4 relaxed the whole of the likeliest cluster in which the solute keeps its protons and ligands. Its vibrations are from one-sided differences of DFT's forces, less the potential's estimate of their anharmonic error. A solute X has the chemical potential of X(H₂O)₁₂, less that of (H₂O)₁₂ at a twelfth of the liquid's concentration. One minimum so stands for the liquid's many arrangements. Bound waters may come off as it relaxes, which leaves more than 12 outer ones, and those further ones are subtracted at water's own chemical potential. The solute's conformation isn't searched again among the waters, so it may keep an inner hydrogen bond that they would really open. A free ligand, or an ion with only water's ligands, usually has the mean of two or three independent searches. Any CCSD(T) value with outer waters is ωB97M-V's, plus what CCSD(T) changes in the reaction without them, in which each proton is for this counted as H₃O⁺ less H₂O. There is none if a species has another form among the waters.", "free_energies": "All methods share the terms for nuclear motion: a rigid rotor with B3LYP-D4's unscaled harmonic vibrations, from differences of its forces, with Grimme's free-rotor entropy for modes under about 100 cm⁻¹. Small imaginary wavenumbers, which waters' nearly free turns often give, count as real. The terms include the spin's multiplicity and the symmetry number, which for a complex and its clusters is that of its donors on the nearest ideal polyhedron, halved if it's chiral and its ligand isn't. A linear complex has the whole molecule's, if that is larger. Other forms, conformers and orbital degeneracy aren't counted. Solutes are at 1 mol/L, and water is the pure liquid.", "energies": "Final energies are single points by PySCF, in the def2-TZVPD basis with density fitting, in SMD's continuum of water at 25 °C, with SMD18's radii for Br and I and at least 2 Å for each metal. Elements past Kr have def2's scalar-relativistic core potentials, and there is no other relativity, no spin–orbit coupling and no counterpoise correction. The second continuum is C-PCM, with 1.2 times the van der Waals radii (1.32 Å for H, and at least 2.4 Å for metals) and no surface tensions. The values in a vacuum are on the same structures. There most ions with two or more negative charges don't bind their last electrons, which only the basis holds in.", "water": "With outer waters, a water molecule's chemical potential is the step from (H₂O)₁₂ to (H₂O)₁₃, by the means of about 16 searches of each. Without them, it's that of one molecule in the continuum, at 55.34 mol/L.", "protons": "With outer waters, the proton's chemical potential is calculated, as the step from (H₂O)₁₂ to H⁺(H₂O)₁₂. Without them it isn't calculated: its hydration free energy is −1112.5 kJ/mol, which Tissandier and colleagues derived from measurements (as given by Kelly, Cramer and Truhlar, J. Phys. Chem. B 111, 408).", "properties": "Charges, spins and Wiberg's bond orders are of ωB97M-V's orbitals in SMD, in intrinsic atomic orbitals that are built on the free atoms' Hartree–Fock orbitals. The frontier levels are that calculation's too, where the lowest empty one is often a diffuse state, and the dipole is about the centre of mass.", "tests": "Of 464 species that were searched again with twice the starts, 13 came out over 14 kJ/mol lower with outer waters, which is 2.5 powers of ten in a constant, and 13 as much higher. The largest fall was 25 kJ/mol. Of 925 searches of outer waters on ions that had several, 1 ended over 25 kJ/mol above their middle one, or the lower of two. Such a stray is left out, but wouldn't be noticed in a complex with a ligand, which nearly always has only one. In 189 reactions with no outer waters, ωB97M-V/def2-QZVPPD was 2.9 kJ/mol from the main method on average (4.2% of their free energies' mean size). In 189 reactions with no outer waters, ωB97M-V by Psi4 was 0.9 kJ/mol from the main method on average (1.3% of their free energies' mean size).", "runs": "The runs below include those on rival forms, whose warnings needn't apply to the forms that are used."}, "results": [{"model": "with 12 outer waters", "equation": "[Cd(C₃H₂O₄)(H₂O)₆] ⇌ [Cd(C₃H₂O₄)(OH)(H₂O)₄]⁻ + H₂O + H⁺", "known_error": "Against 183 pKa values of complexes and oxoacids that were measured, or follow from measured constants, ωB97M-V's values with 12 outer waters were 1.6 powers of ten off on average (26% of their mean size), with a mean error of −0.3. The other methods' average misses were: PBE0-D3(BJ) 2.2, r²SCAN-D4 2.6, CCSD(T) 2.1 (on 81). Between like-charged cases that differ only in the ion or the ligand, the 1548 changes were off by 55% of their measured mean size, and 90% of the 1221 of a power of ten or more had the right sign. Within one oxidation state, the 563 changes were off by 80% of their measured mean size, and 85% of the 362 of a power of ten or more had the right sign. The check of ωB97M-V, whose marks were 2 powers of ten, 50% and 85%, was missed. For the 50 with this case's charges, the mean error was −1.0, with a standard deviation of 2.2. For the 7 with this ion, the mean error was −0.4, with a standard deviation of 1.8. Too few have this ligand to give an error for those.", "scatter": "Independent searches of one solute's outer waters scatter by about 6 kJ/mol, which here is a standard deviation of about 1.4 in the value.", "pKa": {"ωB97M-V": 8.0, "PBE0-D3(BJ)": 5.8, "r²SCAN-D4": 6.2}, "agreement": "The 3 methods agree in sign, and span 2.2, or 28% of ωB97M-V's value. They share the structures and the model of the water, whose errors aren't in that spread."}, {"model": "with no outer waters", "equation": "[Cd(C₃H₂O₄)(H₂O)₆] ⇌ [Cd(C₃H₂O₄)(OH)(H₂O)₃]⁻ + 2 H₂O + H⁺", "known_error": "Against 184 pKa values of complexes and oxoacids that were measured, or follow from measured constants, ωB97M-V's values with no outer waters were 3.7 powers of ten off on average (61% of their mean size), with a mean error of −1.6. The other methods' average misses were: PBE0-D3(BJ) 3.7, r²SCAN-D4 3.6, LC-ωPBE-D3(BJ) 3.8, CCSD(T) 4.3 (on 98). Between like-charged cases that differ only in the ion or the ligand, the 1583 changes were off by 91% of their measured mean size, and 87% of the 1256 of a power of ten or more had the right sign. Within one oxidation state, the 564 changes were off by 118% of their measured mean size, and 85% of the 363 of a power of ten or more had the right sign. The check of ωB97M-V, whose marks were 2 powers of ten, 50% and 85%, was missed. For the 51 with this case's charges, the mean error was −1.4, with a standard deviation of 3.9. For the 7 with this ion, the mean error was +0.0, with a standard deviation of 1.5. Too few have this ligand to give an error for those.", "pKa": {"ωB97M-V": 9.1, "PBE0-D3(BJ)": 10.4, "r²SCAN-D4": 11.2, "LC-ωPBE-D3(BJ)": 10.0}, "agreement": "The 4 methods agree in sign, and span 2.1, or 23% of ωB97M-V's value. They share the structures and the model of the water, whose errors aren't in that spread.", "in_another_continuum": {"ωB97M-V in C-PCM": 10.0}}], "free_energy's_parts_kJ_per_mol": {"ωB97M-V energy in a vacuum": 1344.7, "ωB97M-V SMD solvation": -75.9, "the protons' cited hydration": -1112.5, "B3LYP-D4 nuclear motion, with spin and symmetry": -104.6, "total with no outer waters": 51.7, "ωB97M-V change to the model with outer waters": -6.1, "total with 12 outer waters": 45.6}, "species": [{"species": "[Cd(C₃H₂O₄)(H₂O)₆]", "spin": "singlet", "coordination_number": 7, "shape": "distorted capped trigonal prismatic", "opposite_each_other": ["H₂O and carboxyl O of C₃H₂O₄"], "bonds_to_the_centre": [{"donor": "carboxyl O of C₃H₂O₄", "B3LYP-D4_lengths_Å": [2.277], "ωB97M-V_bond_orders": [0.13]}, {"donor": "H₂O", "B3LYP-D4_lengths_Å": [2.345, 2.407, 2.409, 2.415, 2.422, 2.605], "ωB97M-V_bond_orders": [0.11, 0.09, 0.1, 0.08, 0.09, 0.06]}], "ωB97M-V_charges_e": {"Cd": 1.59, "C₃H₂O₄": -1.66, "H₂O, on average": 0.01}, "most_positive_proton": {"on": "O", "ωB97M-V_charge_e": 0.43, "B3LYP-D4_bond_length_Å": 0.971}, "ωB97M-V_levels_eV": {"highest filled": -9.69, "lowest empty": 0.418}, "ωB97M-V_dipole_D": 27.72, "ωB97M-V_SMD_solvation_energy_kJ_per_mol": -303.7, "B3LYP-D4_zero_point_energy_kJ_per_mol": 524.8, "symmetry_number": 0.5, "searched": {"relaxations by the learned potential": 660, "constitutions ranked by DFT": 83, "forms that DFT began to relax": 14}, "other_forms": [{"form": "[Cd(C₃H₂O₄)(H₂O)₅]", "spin": "singlet", "shape": "octahedral", "donors": {"carboxyl O of C₃H₂O₄": 1, "H₂O": 5}, "free_energy_above_it_with_no_outer_waters_kJ_per_mol": {"ωB97M-V": -8.3, "PBE0-D3(BJ)": -13.0, "r²SCAN-D4": -5.0, "LC-ωPBE-D3(BJ)": -16.4}}, {"form": "[Cd(C₃H₂O₄)(H₂O)₃]", "spin": "singlet", "shape": "trigonal bipyramidal", "donors": {"carboxyl O of C₃H₂O₄": 2, "H₂O": 3}, "free_energy_above_it_with_no_outer_waters_kJ_per_mol": {"ωB97M-V": -15.4, "PBE0-D3(BJ)": -20.6, "r²SCAN-D4": -3.7, "LC-ωPBE-D3(BJ)": -31.5}}], "B3LYP-D4_harmonic_wavenumbers_cm⁻¹": "16 25 39 56 65 76 80 84 89 95 100 105 124 128 134 148 163 180 182 195 224 237 240 249 251 265 284 317 359 380 402 410 419 442 449 465 468 498 516 563 580 582 627 698 757 810 878 922 925 969 991 1173 1269 1352 1408 1458 1552 1566 1566 1573 1575 1596 1599 1618 3069 3129 3133 3307 3434 3690 3750 3758 3804 3813 3815 3818 3826 3838", "B3LYP-D4_atoms_Å": "Cd 0.000 0.000 0.000; O -1.551 -0.225 1.651; C -2.558 0.555 1.719; O -3.286 0.853 0.736; C -2.844 1.190 3.066; C -1.961 2.420 3.361; O -2.252 3.091 4.375; O -0.986 2.683 2.584; H -3.896 1.501 3.137; H -2.649 0.462 3.869; O 0.230 -1.915 -1.439; O -0.457 2.378 -0.051; O 1.205 -1.616 1.329; O 1.943 0.686 -1.121; O -1.948 0.055 -1.416; O 1.178 1.047 2.075; H -0.137 -1.733 -2.319; H 1.150 -2.180 -1.598; H -0.761 2.558 0.877; H -1.227 2.555 -0.612; H 1.988 -1.975 0.882; H 1.548 -0.965 1.969; H 1.911 1.637 -1.320; H 2.033 0.249 -1.983; H -2.577 0.372 -0.704; H -1.904 0.773 -2.067; H 0.438 1.619 2.389; H 1.889 1.659 1.835", "forms_compared_with_outer_waters": {"about": "Each is from its own search, and as DFT left it. Their free energies are by ωB97M-V and the learned potential's vibrations, and are unsure by about 10 kJ/mol. ", "forms": [{"form": "[Cd(C₃H₂O₄)(H₂O)₆]", "spin": "singlet", "shape": "capped trigonal prismatic", "donors": {"carboxyl O of C₃H₂O₄": 1, "H₂O": 6}, "free_energy_kJ_per_mol": 0}, {"form": "[Cd(C₃H₂O₄)(H₂O)₅]", "spin": "singlet", "shape": "octahedral", "donors": {"carboxyl O of C₃H₂O₄": 1, "H₂O": 5}, "free_energy_kJ_per_mol": 3}]}, "its_clusters_with_outer_waters": [{"hydrogen_bonds_given_to_the_outer_waters": 8, "hydrogen_bonds_taken_from_them": 8, "ωB97M-V_charge_on_them_e": -0.09, "B3LYP-D4_bonds_to_the_centre_Å": {"carboxyl O of C₃H₂O₄": [2.409], "H₂O": [2.35, 2.388, 2.399, 2.432, 2.447, 2.518]}, "ωB97M-V_chemical_potential_less_that_with_no_outer_waters_kJ_per_mol": -15.2}], "the_first_cluster's_B3LYP-D4_atoms_Å": "Cd 0.000 0.000 0.000; O -1.460 -0.407 1.873; C -2.578 0.168 2.035; O -3.454 0.248 1.127; C -2.859 0.819 3.374; C -2.162 2.176 3.552; O -2.529 2.870 4.528; O -1.250 2.509 2.729; H -3.938 0.963 3.520; H -2.489 0.171 4.184; O 0.519 -1.141 -2.101; O -0.759 2.264 0.018; O 0.794 -2.069 0.783; O 2.052 0.894 -0.862; O -2.153 -0.237 -1.107; O 1.060 1.049 2.029; H -0.209 -1.773 -2.302; H 1.314 -1.690 -1.935; H -1.085 2.403 0.938; H -1.526 2.401 -0.591; H 1.448 -2.407 0.129; H 1.314 -1.932 1.599; H 1.988 1.890 -0.860; H 2.099 0.635 -1.796; H -2.745 -0.139 -0.305; H -2.333 0.576 -1.621; H 0.251 1.412 2.448; H 1.651 1.831 1.924; O 3.959 -0.659 0.447; H 3.544 -0.847 1.317; H 3.360 0.005 0.038; O -1.202 5.138 5.242; H -1.708 4.318 5.006; H -0.554 5.196 4.508; O -2.862 2.434 -1.706; H -3.614 2.564 -1.072; H -2.901 3.171 -2.334; O -4.661 2.548 0.333; H -4.316 1.709 0.729; H -5.595 2.374 0.143; O 2.483 3.420 1.942; H 1.780 3.970 2.376; H 3.309 3.594 2.418; O 0.294 4.700 2.887; H 0.000 5.313 2.196; H -0.329 3.921 2.828; O 2.465 -1.071 2.844; H 2.959 -1.002 3.674; H 1.993 -0.207 2.715; O -0.243 -1.602 4.048; H 0.700 -1.586 3.809; H -0.678 -1.147 3.290; O 1.603 3.521 -0.665; H 0.686 3.250 -0.427; H 2.044 3.630 0.207; O -1.814 -2.613 -2.370; H -2.226 -2.636 -3.247; H -2.138 -1.779 -1.951; O 2.739 -2.533 -1.114; H 3.344 -1.947 -0.589; H 3.219 -3.357 -1.283; O -2.899 7.290 5.137; H -2.753 7.782 5.959; H -2.279 6.519 5.191"}, {"species": "[Cd(C₃H₂O₄)(OH)(H₂O)₃]⁻", "spin": "singlet", "coordination_number": 5, "shape": "distorted trigonal bipyramidal", "opposite_each_other": ["H₂O and H₂O"], "bonds_to_the_centre": [{"donor": "carboxyl O of C₃H₂O₄", "B3LYP-D4_lengths_Å": [2.26], "ωB97M-V_bond_orders": [0.12]}, {"donor": "OH", "B3LYP-D4_lengths_Å": [2.112], "ωB97M-V_bond_orders": [0.29]}, {"donor": "H₂O", "B3LYP-D4_lengths_Å": [2.36, 2.408, 2.438], "ωB97M-V_bond_orders": [0.1, 0.09, 0.08]}], "ωB97M-V_charges_e": {"Cd": 1.56, "C₃H₂O₄": -1.67, "OH": -0.81, "H₂O, on average": -0.03}, "most_positive_proton": {"on": "O", "ωB97M-V_charge_e": 0.42, "B3LYP-D4_bond_length_Å": 0.969}, "ωB97M-V_levels_eV": {"highest filled": -9.619, "lowest empty": 0.554}, "ωB97M-V_dipole_D": 10.98, "ωB97M-V_SMD_solvation_energy_kJ_per_mol": -318.0, "B3LYP-D4_zero_point_energy_kJ_per_mol": 366.1, "symmetry_number": 1, "searched": {"relaxations by the learned potential": 220, "constitutions ranked by DFT": 32, "forms that DFT began to relax": 9}, "other_forms": [{"form": "[Cd(C₃H₂O₄)(OH)(H₂O)]⁻", "spin": "singlet", "shape": "tetrahedral", "donors": {"carboxyl O of C₃H₂O₄": 2, "H₂O": 1, "OH": 1}, "free_energy_above_it_with_no_outer_waters_kJ_per_mol": {"ωB97M-V": -15.3, "PBE0-D3(BJ)": -17.5, "r²SCAN-D4": -7.7, "LC-ωPBE-D3(BJ)": -25.2}}, {"form": "[Cd(C₃H₂O₄)(OH)(H₂O)₂]⁻", "spin": "singlet", "shape": "tetrahedral", "donors": {"carboxyl O of C₃H₂O₄": 1, "H₂O": 2, "OH": 1}, "free_energy_above_it_with_no_outer_waters_kJ_per_mol": {"ωB97M-V": 0.3, "PBE0-D3(BJ)": -4.9, "r²SCAN-D4": 2.5, "LC-ωPBE-D3(BJ)": -6.1}}], "B3LYP-D4_harmonic_wavenumbers_cm⁻¹": "18i 30 56 68 74 82 90 101 105 124 155 176 187 201 218 237 243 287 333 401 405 419 441 445 459 500 578 605 614 694 713 754 803 890 942 967 975 995 1178 1279 1377 1393 1439 1552 1572 1594 1598 1635 3066 3122 3146 3200 3452 3805 3806 3806 3809", "B3LYP-D4_atoms_Å": "Cd 0.000 0.000 0.000; O -1.200 -4.939 -1.557; C -1.532 -3.862 -1.014; O -1.754 -2.780 -1.656; C -1.722 -3.846 0.511; C -1.267 -2.552 1.168; O -0.123 -2.106 0.811; O -2.010 -1.983 2.005; H -2.787 -4.019 0.726; H -1.154 -4.679 0.951; O 1.317 1.610 -0.362; O -2.183 -0.273 -0.855; O 0.566 -1.271 -2.002; O -1.039 0.514 2.111; H 1.236 2.228 0.380; H -1.756 1.158 2.002; H -0.207 -1.882 -2.047; H -2.150 -1.228 -1.153; H -1.484 -0.372 2.229; H 0.516 -0.732 -2.806; H -2.316 0.246 -1.662", "forms_compared_with_outer_waters": {"about": "Each is from its own search, and as DFT left it. Their free energies are by ωB97M-V and the learned potential's vibrations, and are unsure by about 10 kJ/mol. ", "forms": [{"form": "[Cd(C₃H₂O₄)(OH)(H₂O)₄]⁻", "spin": "singlet", "shape": "octahedral", "donors": {"carboxyl O of C₃H₂O₄": 1, "OH": 1, "H₂O": 4}, "free_energy_kJ_per_mol": 0}, {"form": "[Cd(C₃H₂O₄)(OH)(H₂O)₂]⁻", "spin": "singlet", "shape": "trigonal bipyramidal", "donors": {"carboxyl O of C₃H₂O₄": 2, "H₂O": 2, "OH": 1}, "free_energy_kJ_per_mol": 19}]}, "its_clusters_with_outer_waters": [{"its_form_in_this_cluster": {"form": "[Cd(C₃H₂O₄)(OH)(H₂O)₄]⁻", "spin": "singlet", "shape": "octahedral", "donors": {"carboxyl O of C₃H₂O₄": 1, "OH": 1, "H₂O": 4}}, "hydrogen_bonds_given_to_the_outer_waters": 7, "hydrogen_bonds_taken_from_them": 10, "ωB97M-V_charge_on_them_e": -0.34, "B3LYP-D4_bonds_to_the_centre_Å": {"carboxyl O of C₃H₂O₄": [2.353], "OH": [2.208], "H₂O": [2.338, 2.389, 2.41, 2.421]}, "ωB97M-V_chemical_potential_less_that_with_no_outer_waters_kJ_per_mol": -46.5}], "the_first_cluster's_B3LYP-D4_atoms_Å": "Cd 0.000 0.000 0.000; O -0.913 -4.901 -0.692; C -1.535 -4.070 0.019; O -2.443 -3.300 -0.431; C -1.190 -3.947 1.500; C -0.517 -2.605 1.784; O 0.271 -2.157 0.901; O -0.775 -2.012 2.869; H -2.102 -4.037 2.105; H -0.492 -4.743 1.798; O 2.008 0.915 0.094; O -2.311 -0.592 -0.136; O 0.472 -1.016 -2.052; O -0.523 0.602 2.286; H 2.086 1.332 0.971; H -1.470 0.868 2.282; H -0.322 -1.493 -2.402; H -2.401 -1.575 -0.162; H -0.533 -0.320 2.661; H 0.694 -0.327 -2.725; H -2.614 -0.273 -1.019; O -0.916 1.937 -1.102; H -0.116 2.457 -1.342; H -1.426 2.466 -0.437; O 1.230 -6.341 0.204; H 1.130 -7.213 -0.203; H 0.438 -5.831 -0.098; O -3.297 0.831 1.958; H -3.463 0.163 2.657; H -3.071 0.285 1.166; O 1.706 2.130 2.813; H 0.850 1.656 2.702; H 1.490 3.065 2.684; O -3.382 -1.506 3.484; H -3.603 -1.743 4.397; H -2.437 -1.770 3.356; O 1.632 2.673 -1.731; H 2.220 3.439 -1.670; H 1.882 2.025 -0.972; O -0.803 -4.887 -3.419; H -0.901 -4.942 -2.434; H -1.456 -5.509 -3.772; O -1.767 -2.320 -2.948; H -2.108 -2.656 -2.085; H -1.428 -3.140 -3.370; O -2.347 3.219 0.844; H -2.781 2.490 1.337; H -3.073 3.775 0.523; O 3.762 -1.002 -0.339; H 3.115 -0.251 -0.161; H 4.520 -0.581 -0.769; O -2.671 0.422 -2.676; H -1.948 1.003 -2.355; H -2.243 -0.381 -3.026; O 1.167 0.980 -3.802; H 1.372 1.680 -3.132; H 0.385 1.304 -4.273; O -4.645 -2.806 1.305; H -4.245 -2.369 2.086; H -3.884 -2.988 0.714"}], "run_times": ["a search by a learned potential (OrbMol-v2, with a cheap continuum), with single points by B3LYP-D4 in C-PCM water in PySCF (25 atoms): 414 s on 16 vCPUs (AMD EPYC).", "relaxation of the likeliest forms by B3LYP-D4 in C-PCM water, in PySCF, 3 runs (19 to 27 atoms): 216 to 1,202 s each on 8 vCPUs (AMD EPYC, Intel Xeon).", "a search by a learned potential (OrbMol-v2, with a cheap continuum), with single points and forces by B3LYP-D4 in C-PCM water in PySCF, 3 runs (22 to 28 atoms): 599 to 767 s each on 16 vCPUs (AMD EPYC, Intel Xeon).", "relaxation of the likeliest forms by B3LYP-D4 in C-PCM water, in PySCF (28 atoms): 708 s on 16 vCPUs (AMD EPYC).", "a search by a learned potential (OrbMol-v2, with a cheap continuum), with single points by B3LYP-D4 in C-PCM water in PySCF (3 atoms): 18 s on 8 vCPUs (AMD EPYC).", "relaxation of the likeliest forms by B3LYP-D4 in C-PCM water, in PySCF (3 atoms): 17 s on 4 vCPUs (AMD EPYC).", "vibrations by B3LYP-D4 in C-PCM water, in PySCF (3 atoms): 5 s on 4 vCPUs (AMD EPYC).", "def2-TZVPD single points in PySCF, in four functionals in SMD water, and in ωB97M-V also in C-PCM and a vacuum, 9 runs (3 to 25 atoms): 11 to 1,053 s each on 4 vCPUs (AMD EPYC, Intel Xeon).", "def2-TZVPD single points in PySCF, in four functionals in SMD water, and in ωB97M-V also in C-PCM and a vacuum (28 atoms): 801 s on 8 vCPUs (AMD EPYC).", "vibrations by B3LYP-D4 in C-PCM water, in PySCF, 6 runs (15 to 28 atoms): 210 to 1,153 s each on 16 vCPUs (AMD EPYC, Intel Xeon).", "a search of outer waters by a learned potential (OrbMol-v2, with a cheap continuum), 5 runs (51 to 64 atoms): 1,066 to 1,612 s each on 32 vCPUs (AMD EPYC).", "relaxation with outer waters by B3LYP-D4 in C-PCM water, in PySCF, 3 runs (60 to 64 atoms): 967 to 1,045 s each on 32 vCPUs (AMD EPYC, Intel Xeon).", "def2-TZVPD single points in PySCF, in three functionals in SMD water, 4 runs (57 to 64 atoms): 827 to 1,248 s each on 32 vCPUs (AMD EPYC, Intel Xeon).", "vibrations with outer waters by B3LYP-D4 in C-PCM water, in PySCF, 7 runs (60 to 64 atoms): 2,092 to 3,902 s each on 32 vCPUs (AMD EPYC, Intel Xeon).", "a search for forms with more bound waters by a learned potential (OrbMol-v2, with a cheap continuum), with single points by B3LYP-D4 in C-PCM water in PySCF (27 atoms): 179 s on 8 vCPUs (AMD EPYC).", "relaxation with outer waters by B3LYP-D4 in C-PCM water, in PySCF, 2 runs (51 to 57 atoms): 1,863 to 2,283 s each on 16 vCPUs (AMD EPYC, Intel Xeon).", "def2-TZVPD single points in PySCF, in three functionals in SMD water (51 atoms): 1,287 s on 16 vCPUs (AMD EPYC)."]}